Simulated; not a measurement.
{"formula": "ScPt4ZnGa2", "space_group": "P4/mmm", "property": "Bader charges", "method": {"name": "r²SCAN, with Bader's analysis of the density", "program": "our DFT code", "known_error": "In our tests on over 100 crystals, our DFT code's and VASP's mean charges of an element differed by 0.01 e in the median, and by about 0.3 e at most, in perchlorates, where our DFT code's match a calculation with all the electrons."}, "notes": ["Sites are numbered by element in the order of the structure's list, and are given only where an element's atoms differ by 0.05 e or more.", "A Bader charge is not an oxidation state: in a salt it's usually smaller, and in an alloy it also counts how the atoms share the space.", "Our own script averages the atoms' charges, and gives any maximum of the density on a bond between two like atoms of a non-metal or metalloid to those atoms.", "Electrons between the atoms, as in an electride, count as an atom's unless the density has a maximum there.", "The values leave out spin–orbit coupling."], "values": {"mean_charges_e": {"Sc": 1.65, "Pt": -0.94, "Zn": 0.68, "Ga": 0.71}, "charges_of_unlike_sites_e": {"Ga1": 0.65, "Ga2": 0.77}, "mean_basin_volumes_Å3": {"Sc": 9.2, "Pt": 19.8, "Zn": 10.5, "Ga": 11.6}}, "structure": {"cell": {"a": 4.626, "c": 5.71}, "sites": [["Sc", "1a", 0, 0, 0], ["Pt", "4i", 0, 0.5, 0.2575], ["Zn", "1d", 0.5, 0.5, 0.5], ["Ga", "1b", 0, 0, 0.5], ["Ga", "1c", 0.5, 0.5, 0]], "relaxed_in": "r²SCAN", "starting_structure": "a calculated one from the Open Quantum Materials Database"}, "ground_state": {"method": "r²SCAN", "program": "our DFT code", "energy_above_hull_meV_per_atom": 100, "magnetic_order": "none"}, "run_times": {"this_property": ["Our DFT code, r²SCAN single point with Bader charges (8 atoms, 720 k-points): 15 s on 4 vCPUs (AMD EPYC)."]}}